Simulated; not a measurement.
{"series": "Core levels after a step on bare InP(110): MCl₄ dissociates at its bond to Cl", "what_changes": "the central atom M", "about": "These values are gathered from the members' own records, and the series may have further members that aren't given here. A pair of members is compared in the methods that have both. The methods disagree on it if two put it in opposite orders, each by more than any stated margin, and it's otherwise too close to tell if one is within that margin. Signs are counted likewise. A percentage is null where the mean size is within the margin. Agreement between methods doesn't show that they're right.", "quantities": [{"quantity": "Cl 2p3/2 binding energy from the clean face's vacuum level, in eV", "methods_and_checks": ["Plane-wave PAW DFT in VASP 6.6.1, as the difference of total energies with and without a core hole, corrected on a surface for the hole's periodic images. Each functional takes the same structure, which r²SCAN+rVV10 in our DFT code relaxed, mostly from a learned potential's proposal. Each element's binding energies are tied to one measured line, so the functionals' agreement on their size shows little, and it's their changes between members that test them. The runs have a frozen core, and on our test molecules r²SCAN's 2p shifts of Al, Si, P and S were on average 6 to 7% larger than all-electron PySCF's, by up to 0.6 eV, and some metals' were off by as large a share or more. A small shift whose initial- and final-state parts nearly cancel can be off by a larger one. A member with unlike atoms of an element gives the sort that its note names. Unless the quantity names an element, that atom can be of another element from one member to the next, as the one that binds comes first. Outside metals each face has its own zero, its vacuum level, so a change of binding energy between faces includes that of their potentials, and spectra wouldn't show it as it stands. Members can differ in their site and coverage, and their own records have the known errors."], "members": [{"member": "Hf", "note": "2p3/2 of Cl, bonded to In of the surface; its sort is unchecked against measurements", "r²SCAN": 202.56, "HSE06": 202.5, "PBEsol": 202.59}, {"member": "Ti", "note": "2p3/2 of Cl, bonded to In of the surface; its sort is unchecked against measurements", "r²SCAN": 202.54, "HSE06": 202.49, "PBEsol": 202.58}], "agreement": {"margin": 0.1, "all methods": {"on_each_member's_sign": {"agree": 2, "disagree": 0}, "on_each_pair's_order": {"agree": 0, "disagree": 0, "too_close_to_tell": 1}}, "HSE06 against r²SCAN": {"on_each_member's_sign": {"agree": 2, "disagree": 0}, "on_each_pair's_order": {"agree": 0, "disagree": 0, "too_close_to_tell": 1}, "mean_difference": -0.055, "mean_absolute_difference_as_percent_of_the_mean_size": 0.0, "mean_absolute_difference_in_changes_between_members_as_percent_of_their_mean_size": null}, "PBEsol against r²SCAN": {"on_each_member's_sign": {"agree": 2, "disagree": 0}, "on_each_pair's_order": {"agree": 0, "disagree": 0, "too_close_to_tell": 1}, "mean_difference": 0.035, "mean_absolute_difference_as_percent_of_the_mean_size": 0.0, "mean_absolute_difference_in_changes_between_members_as_percent_of_their_mean_size": null}}}, {"quantity": "shift from the substrate's own line, of a surface atom that the species has changed, in eV", "methods_and_checks": ["Plane-wave PAW DFT in VASP 6.6.1, as the difference of total energies with and without a core hole, corrected on a surface for the hole's periodic images. Each functional takes the same structure, which r²SCAN+rVV10 in our DFT code relaxed, mostly from a learned potential's proposal. Each element's binding energies are tied to one measured line, so the functionals' agreement on their size shows little, and it's their changes between members that test them. The runs have a frozen core, and on our test molecules r²SCAN's 2p shifts of Al, Si, P and S were on average 6 to 7% larger than all-electron PySCF's, by up to 0.6 eV, and some metals' were off by as large a share or more. A small shift whose initial- and final-state parts nearly cancel can be off by a larger one. A member with unlike atoms of an element gives the sort that its note names. Unless the quantity names an element, that atom can be of another element from one member to the next, as the one that binds comes first. Outside metals each face has its own zero, its vacuum level, so a change of binding energy between faces includes that of their potentials, and spectra wouldn't show it as it stands. Members can differ in their site and coverage, and their own records have the known errors."], "members": [{"member": "Hf", "note": "3d5/2 of surface In bonded to 3 P, and to Cl of the species; its sort is unchecked against measurements", "r²SCAN": 0.07, "HSE06": 0.08, "PBEsol": 0.06}, {"member": "Ti", "note": "3d5/2 of surface In bonded to 3 P, and to Cl of the species; its sort is unchecked against measurements", "r²SCAN": 0.08, "HSE06": 0.09, "PBEsol": 0.06}], "agreement": {"margin": 0.1, "all methods": {"on_each_member's_sign": {"agree": 0, "disagree": 0, "too_close_to_tell": 2}, "on_each_pair's_order": {"agree": 0, "disagree": 0, "too_close_to_tell": 1}}, "HSE06 against r²SCAN": {"on_each_member's_sign": {"agree": 0, "disagree": 0, "too_close_to_tell": 2}, "on_each_pair's_order": {"agree": 0, "disagree": 0, "too_close_to_tell": 1}, "mean_difference": 0.01, "mean_absolute_difference_as_percent_of_the_mean_size": null, "mean_absolute_difference_in_changes_between_members_as_percent_of_their_mean_size": null}, "PBEsol against r²SCAN": {"on_each_member's_sign": {"agree": 0, "disagree": 0, "too_close_to_tell": 2}, "on_each_pair's_order": {"agree": 0, "disagree": 0, "too_close_to_tell": 1}, "mean_difference": -0.015, "mean_absolute_difference_as_percent_of_the_mean_size": null, "mean_absolute_difference_in_changes_between_members_as_percent_of_their_mean_size": null}}}]}